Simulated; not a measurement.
{"formula": "Ba2RhAs", "space_group": "Amm2", "property": "orbital make-up of the electronic states", "method": {"name": "r²SCAN+rVV10, with Löwdin's projections of the states", "program": "our DFT code", "known_error": "In our tests on 61 crystals, our DFT code and VASP agreed within 0.05 eV on a centre and 1 point on a share nine times in ten, but another choice of orbitals often changes a share by 10 to 60% of itself, and typically moves a centre by 0.1 eV, or by 0.3 for an early metal's d and 0.7 for a metal's p."}, "notes": ["Our DFT code projects the states on free atoms' orbitals, made orthogonal by Löwdin's method, and our own script averages over energy, so counts and shares are approximate.", "A shell's centre is the mean energy of the middle 80% of its filled states, over all its element's atoms, and its marks are the means around their 10% and 90% points. Its count includes its share of the bonds, so a formally empty shell has one too.", "Energies are from the Fermi level, and states are counted down to −12 eV, or −17 for Ba 5p, As 4s and As 4p. A shell may have gaps between its marks, so its centre is a mean and needn't be a level. Weight in a distant band can pull a mark far out, and the centre too.", "Densities of states are of both spins, and are converged to about 5%, except beside narrow peaks and in dips. Those at the Fermi level are averaged over about 0.1 eV, so beside a steep edge they take in its tail.", "The rest of the states lies in shells that aren't named, such as most elements' outer s, or in no orbital, as between the atoms. Most metals' empty p shells aren't projected on, so their neighbours' counts and shares take in part of that weight.", "The empty d shell of Ba is projected on for the shares, and not for the counts.", "The d shell of Ba is wide enough to take in part of the neighbours' states, so its weight at the Fermi level can be too high.", "These states are calculated without spin–orbit coupling, which would split Ba 5p."], "values": {"filled_shells": {"Ba 5p": {"electrons_per_atom": 6.0, "centre_eV": -14.06, "lower_mark_eV": -14.5, "upper_mark_eV": -13.4}, "Rh 4d": {"electrons_per_atom": 8.8, "centre_eV": -1.89, "lower_mark_eV": -3.4, "upper_mark_eV": -0.9}, "As 4s": {"electrons_per_atom": 1.7, "centre_eV": -10.58, "lower_mark_eV": -12.2, "upper_mark_eV": -9.0}, "As 4p": {"electrons_per_atom": 4.5, "centre_eV": -2.76, "lower_mark_eV": -4.4, "upper_mark_eV": -0.8}}, "states_at_the_fermi_level_per_eV_per_atom": 0.17, "mean_states_per_eV_per_atom_in_ranges_from_the_fermi_level": {"−1.5 to 0 eV": 0.75, "−0.3 to 0 eV": 0.19, "0 to 0.3 eV": 0.27, "0 to 1.5 eV": 0.7}, "shares_at_the_fermi_level_percent": {"Ba 5d": 44, "Rh 4d": 26, "As 4p": 17, "the rest": 13}, "states_at_the_fermi_level_per_eV_per_atom_of_its_element": {"Ba 5d": 0.15, "Rh 4d": 0.18, "As 4s": 0.001, "As 4p": 0.11}}, "structure": {"cell": {"a": 4.678, "b": 4.799, "c": 10.62}, "sites": [["Ba", "2a", 0, 0, 0], ["Ba", "2b", 0.5, 0, 0.292], ["Rh", "2a", 0, 0, 0.6852], ["As", "2b", 0.5, 0, 0.5994]], "relaxed_in": "r²SCAN+rVV10", "starting_structure": "a calculated one from the Alexandria database"}, "ground_state": {"method": "r²SCAN+rVV10", "program": "our DFT code", "energy_above_hull_meV_per_atom": 73, "magnetic_order": "none"}, "notes_on_the_results": {"notes": ["Within 1.5 eV of the Fermi level the density of states, per eV and atom and averaged over about 0.1 eV, is highest (1.98) at −1.25 eV. It stays above half of that from −2.23 to −1.12 eV, which reaches beyond those 1.5 eV. Within 1.5 eV of the Fermi level it is lowest (0.14) at −0.05 eV."]}, "run_times": {"this_property": ["Our DFT code, r²SCAN+rVV10 single point with density of states, 2 runs (4 atoms, 8×8×8 k-mesh, 3,150-point k-mesh for the density of states): 25 to 28 s each on 16 vCPUs (AMD EPYC).", "Of these, the runs added for the analysis of the shells (methods run: r²SCAN+rVV10) used 6.7 vCPU-minutes.", "Of these, the runs added for the analysis of the Fermi level (methods run: r²SCAN+rVV10) used 7.5 vCPU-minutes.", "A calculation may also rest on runs that weren't added for it."]}}